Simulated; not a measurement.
{"formula": "Ba4B11O20F", "space_group": "Cmc2_1", "property": "relaxed structure and ground state", "method": {"name": "BEEF-vdW", "program": "VASP 6.6.1", "in_general": "The crystal is relaxed with density functional theory in VASP, a plane-wave PAW code, using BEEF-vdW, a nonlocal van der Waals functional that was trained on molecules, solids and surfaces, with spin. DFT starts from a learned potential's guess (PET-MAD or PET-OMat) where that lies near the starting structure, and from the starting structure too where the guess goes far. A few collinear magnetic orders are tried wherever a moment survives, and the relaxation keeps the starting symmetry unless such an order lowers it. All this is at 0 K, for perfectly ordered crystals, without zero-point energy, spin–orbit coupling or a Hubbard U. VASP gives the energies, forces and stresses, and our own optimiser moves the atoms and the cell, with the stress corrected for the finite cutoff."}, "structure": {"cell": {"a": 19.11, "b": 10.885, "c": 8.751}, "sites": [["Ba", "4a", 0, 0.0836, 0], ["Ba", "4a", 0, 0.3286, 0.3604], ["Ba", "8b", 0.1749, 0.2475, 0.6986], ["B", "4a", 0, 0.3182, 0.7664], ["B", "8b", 0.0649, 0.4101, -0.0042], ["B", "8b", 0.1478, 0.2526, 0.0984], ["B", "8b", 0.164, 0.0987, 0.3088], ["B", "8b", 0.1826, 0.0329, 0.0432], ["B", "8b", 0.1886, 0.4651, 0.0212], ["O", "4a", 0, 0.2376, 0.6494], ["O", "4a", 0, 0.4704, 0.035], ["O", "8b", 0.0627, 0.3572, 0.8357], ["O", "8b", 0.0796, 0.31, 0.1043], ["O", "8b", 0.1213, 0.4943, 0.4996], ["O", "8b", 0.145, 0.1431, -0.0023], ["O", "8b", 0.1561, 0.0777, 0.4626], ["O", "8b", 0.1684, 0.0025, 0.2078], ["O", "8b", 0.1691, 0.2181, 0.2583], ["O", "8b", 0.2028, 0.3407, 0.0391], ["O", "8b", 0.2408, 0.4475, 0.5225], ["F", "4a", 0, 0.0854, 0.2927]], "relaxed_in": "BEEF-vdW", "starting_structure": "a measured one from the Crystallography Open Database", "before_relaxation": {"space_group": "Cmc2_1", "cell": {"a": 18.811, "b": 10.715, "c": 8.603}, "sites": [["Ba", "4a", 0, 0.0865, 0], ["Ba", "4a", 0, 0.3266, 0.3717], ["Ba", "8b", 0.1743, 0.2508, 0.7132], ["B", "4a", 0, 0.3301, 0.7835], ["B", "8b", 0.0645, 0.4166, 0.0134], ["B", "8b", 0.1469, 0.2542, 0.1118], ["B", "8b", 0.1617, 0.0993, 0.3238], ["B", "8b", 0.1805, 0.0322, 0.059], ["B", "8b", 0.1903, 0.4664, 0.0361], ["O", "4a", 0, 0.2413, 0.6697], ["O", "4a", 0, 0.4785, 0.0554], ["O", "8b", 0.0621, 0.3686, 0.8509], ["O", "8b", 0.079, 0.3133, 0.1162], ["O", "8b", 0.1223, 0.4896, 0.5211], ["O", "8b", 0.143, 0.1431, 0.0106], ["O", "8b", 0.1534, 0.0794, 0.4788], ["O", "8b", 0.1665, 0.0025, 0.2238], ["O", "8b", 0.168, 0.2201, 0.2725], ["O", "8b", 0.2033, 0.3413, 0.0495], ["O", "8b", 0.2431, 0.4474, 0.5357], ["F", "4a", 0, 0.0881, 0.2976]]}}, "values": {"volume_Å3_per_atom": 12.64, "density_g_per_cm3": 3.67, "formation_energy_eV_per_atom": -2.708, "band_gap_eV": 5.01, "least_direct_gap_eV": 5.03, "magnetic_order": "none"}, "measured": ["Measured at an unlisted temperature: a = 18.811 Å, b = 10.715 Å and c = 8.603 Å (Wu et al., Journal of the American Chemical Society, 2013; COD 4119492). The relaxed volume is 5.0% larger. In the measured cell, the relaxed fractional coordinates put every atom within 0.13 Å of its measured place."], "notes_on_the_results": {"notes": ["Relaxed Ba₄B₁₁O₂₀F: space group Cmc2_1, 72 atoms in the primitive cell, 12.64 Å³ per atom, 3.67 g/cm³", "Neighbours: Ba1 has 2 F at 2.56 and 2.58 Å (135° apart) and 4 O (2 at 2.84 and 2 at 3.04 Å) [5 more O at 3.48 to 3.52 Å]. Ba2 has 7 O (4 at 2.67 to 2.72 and 3 at 3.18 to 3.24 Å) and 1 F at 2.71 Å [4 more O at 3.56 to 3.63 Å]. Ba3 has 10 O at 2.73 to 3.37 Å [3 more O at 3.87 to 3.95 Å]. B1, B4 and B6 have 3 O at 1.35 to 1.41 Å. B2, B3 and B5 have 4 O at 1.44 to 1.52 Å. O1 has 1 B at 1.35 Å and 3 Ba (1 at 2.72 and 2 at 3.37 Å). O2, O3, O7, O8 and O11 have 2 B at 1.37 to 1.52 Å (117 to 128° apart) and 1 Ba at 2.67 to 2.95 Å. O4, O6 and O10 have 2 B at 1.39 to 1.51 Å (118 to 121° apart) and 2 Ba at 2.72 to 3.19 Å. O5 has 2 B at 1.37 and 1.50 Å (117° apart) and 2 Ba at 3.18 and 3.36 Å. O9 has 2 B at 1.38 and 1.50 Å (121° apart) and 1 Ba at 3.05 Å. F has 3 Ba (1 at 2.56, 1 at 2.58 and 1 at 2.71 Å). The shortest Ba–B distance is 3.27 Å.", "DFT ends in this structure both from the starting structure and from a learned potential's guess.", "Formation energy: −2.708 eV per atom, from bcc Ba (space group Im-3m), α-rhombohedral B (space group R-3m), O₂ molecules and F₂ molecules.", "Magnetism: no moments survive from a start with parallel spins.", "Band gap (BEEF-vdW): 5.01 eV, indirect, from the zone-boundary point k = (1, 0, 0) to Γ. The least direct gap is 5.03 eV, at Γ. Here k is in the reciprocal axes of the conventional cell."]}, "run_times": {"this_calculation": ["The learned potential PET-MAD, first guess at the structure, which DFT may not use (72 atoms): 32 s on 4 vCPUs (AMD EPYC).", "VASP, BEEF-vdW single point, 3 runs (72 atoms): from 7.7 min (9 k-points, spin-polarised, light settings) to 11 min (24 k-points) on 32 vCPUs, summing to 27 min.", "The learned potential PET-OMat, finite-difference Hessian to precondition DFT's relaxation, 2 runs (72 atoms): 31 to 39 s each on 4 vCPUs.", "VASP, BEEF-vdW relaxation, 2 runs (72 atoms): 37 min (9 k-points, 6 steps) and 37 min (6 k-points, 7 steps) on 32 vCPUs.", "VASP, BEEF-vdW single point with band energies (72 atoms, 16 k-points, bands at 47 k-points): 25 min on 32 vCPUs (Intel Xeon).", "Together these used 68 vCPU-hours."]}}